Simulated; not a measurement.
{"series": "Wet etching of SiF₃–CH=CH₂, with 3 further water molecules", "what_changes": "the etchant", "about": "These values are gathered from the members' own records, and the series may have further members that aren't given here. A pair of members is compared in the methods that have both. The methods disagree on it if two put it in opposite orders, each by more than any stated margin, and it's otherwise too close to tell if one is within that margin. Signs are counted likewise. A percentage is null where the mean size is within the margin. Agreement between methods doesn't show that they're right.", "quantities": [{"quantity": "the free-energy barrier at 25 °C, in kJ/mol, as the largest rise from the separate reactants, their complex or an intermediate", "methods_and_checks": ["Each cluster is a free molecule, whose name gives the bond that breaks after a dash, or as atoms 1 and 2 of its SMILES, and one step's rate isn't a film's etch rate. The functionals' values are def2-TZVPD single points by PySCF 2.15.1, in SMD water unless another continuum is named, on B3LYP-D4's structures, which a learned potential proposed, and with B3LYP-D4's vibrations. Any CCSD(T) is Psi4 1.11's DLPNO, with MP2's correction to the basis limit and ωB97M-V's solvation. The separate reactants are the cluster alone, and the etchant with its waters, each at 1 mol/L but for water, which is pure. Every method's barrier is along the path whose top is the lowest found by ωB97M-V, though it may start from a minimum beside that path, and every method's highest free energy is on that same path, which needn't be the lowest by the other methods. These calculations missed their check against measurements. ωB97M-V's barriers are 13 kJ/mol (17%) off on average for molecules in water, and order 49 of 53 clearly different pairs rightly, but its differences are about as far off as the measured ones are large. Against films' etch rates it's 27 kJ/mol (30%) off for Si, Ge and their compounds, and 44 (54%) too low for metals' oxides. It orders only 24 of 35 clear pairs of films rightly, and wrongly makes nitride faster than silica in dilute HF, and Ge slower than Si in H₂O₂.", {"for": ["OH⁻", "H₃O⁺ (hydrolysis)"], "about": "Water's own path also runs in such a bath, so a barrier above water's doesn't mean that this etchant slows the step."}, {"for": ["H₃O⁺ (hydrolysis)"], "about": "H₃O⁺ has to stay beside the bond, and one of its own few waters attacks, so its barrier is probably higher than in a bath. "}], "members": [{"member": "water", "note": "Associative.", "ωB97M-V": 117.8, "PBE0-D3(BJ)": 109.2, "r²SCAN-D4": 92.9, "LC-ωPBE-D3(BJ)": 114.8, "CCSD(T)": 134.1, "ωB97M-V in C-PCM": 124.5}, {"member": "OH⁻", "note": "Associative.", "ωB97M-V": 130.0, "PBE0-D3(BJ)": 124.8, "r²SCAN-D4": 111.4, "LC-ωPBE-D3(BJ)": 130.0, "CCSD(T)": 138.5, "ωB97M-V in C-PCM": 124.2}, {"member": "H₃O⁺ (hydrolysis)", "note": "Associative.", "PBE0-D3(BJ)": 140.3, "r²SCAN-D4": 124.0, "LC-ωPBE-D3(BJ)": 146.9, "CCSD(T)": 165.0, "ωB97M-V in C-PCM": 161.4}, {"member": "HF", "note": "Associative.", "ωB97M-V": 106.6, "PBE0-D3(BJ)": 102.9, "r²SCAN-D4": 86.1, "LC-ωPBE-D3(BJ)": 108.2, "CCSD(T)": 119.2, "ωB97M-V in C-PCM": 114.8}, {"member": "F⁻", "note": "Associative.", "ωB97M-V": 113.0, "PBE0-D3(BJ)": 106.1, "r²SCAN-D4": 93.5, "LC-ωPBE-D3(BJ)": 111.7, "CCSD(T)": 122.7, "ωB97M-V in C-PCM": 111.2}, {"member": "HF₂⁻", "note": "Associative.", "ωB97M-V": 85.5, "PBE0-D3(BJ)": 87.7, "r²SCAN-D4": 65.8, "LC-ωPBE-D3(BJ)": 94.9, "CCSD(T)": 102.1, "ωB97M-V in C-PCM": 87.2}]}, {"quantity": "the path's highest free energy above the separate reactants at 25 °C, in kJ/mol", "methods_and_checks": ["Each cluster is a free molecule, whose name gives the bond that breaks after a dash, or as atoms 1 and 2 of its SMILES, and one step's rate isn't a film's etch rate. The functionals' values are def2-TZVPD single points by PySCF 2.15.1, in SMD water unless another continuum is named, on B3LYP-D4's structures, which a learned potential proposed, and with B3LYP-D4's vibrations. Any CCSD(T) is Psi4 1.11's DLPNO, with MP2's correction to the basis limit and ωB97M-V's solvation. The separate reactants are the cluster alone, and the etchant with its waters, each at 1 mol/L but for water, which is pure. Every method's barrier is along the path whose top is the lowest found by ωB97M-V, though it may start from a minimum beside that path, and every method's highest free energy is on that same path, which needn't be the lowest by the other methods. These calculations missed their check against measurements. ωB97M-V's barriers are 13 kJ/mol (17%) off on average for molecules in water, and order 49 of 53 clearly different pairs rightly, but its differences are about as far off as the measured ones are large. Against films' etch rates it's 27 kJ/mol (30%) off for Si, Ge and their compounds, and 44 (54%) too low for metals' oxides. It orders only 24 of 35 clear pairs of films rightly, and wrongly makes nitride faster than silica in dilute HF, and Ge slower than Si in H₂O₂.", {"for": ["OH⁻", "H₃O⁺ (hydrolysis)"], "about": "Water's own path also runs in such a bath, so a barrier above water's doesn't mean that this etchant slows the step."}, {"for": ["H₃O⁺ (hydrolysis)"], "about": "H₃O⁺ has to stay beside the bond, and one of its own few waters attacks, so its barrier is probably higher than in a bath. "}], "members": [{"member": "water", "ωB97M-V": 117.8, "PBE0-D3(BJ)": 109.2, "r²SCAN-D4": 92.9, "LC-ωPBE-D3(BJ)": 114.8, "CCSD(T)": 134.1, "ωB97M-V in C-PCM": 124.5}, {"member": "OH⁻", "ωB97M-V": 68.3, "PBE0-D3(BJ)": 72.1, "r²SCAN-D4": 54.9, "LC-ωPBE-D3(BJ)": 72.6, "CCSD(T)": 81.2, "ωB97M-V in C-PCM": 62.1}, {"member": "H₃O⁺ (hydrolysis)", "PBE0-D3(BJ)": 140.3, "r²SCAN-D4": 124.0, "LC-ωPBE-D3(BJ)": 146.9, "CCSD(T)": 165.0, "ωB97M-V in C-PCM": 161.4}, {"member": "HF", "ωB97M-V": 106.6, "PBE0-D3(BJ)": 102.9, "r²SCAN-D4": 86.1, "LC-ωPBE-D3(BJ)": 108.2, "CCSD(T)": 119.2, "ωB97M-V in C-PCM": 114.8}, {"member": "F⁻", "ωB97M-V": 97.4, "PBE0-D3(BJ)": 98.9, "r²SCAN-D4": 78.2, "LC-ωPBE-D3(BJ)": 104.4, "CCSD(T)": 108.8, "ωB97M-V in C-PCM": 91.7}, {"member": "HF₂⁻", "ωB97M-V": 85.5, "PBE0-D3(BJ)": 87.7, "r²SCAN-D4": 60.6, "LC-ωPBE-D3(BJ)": 94.9, "CCSD(T)": 102.1, "ωB97M-V in C-PCM": 87.2}]}, {"quantity": "the free energy of the whole reaction with the neutral reagent, between separate molecules with no explicit water at 25 °C, in kJ/mol", "methods_and_checks": ["Each cluster is a free molecule, whose name gives the bond that breaks after a dash, or as atoms 1 and 2 of its SMILES, and one step's rate isn't a film's etch rate. The functionals' values are def2-TZVPD single points by PySCF 2.15.1, in SMD water unless another continuum is named, on B3LYP-D4's structures, which a learned potential proposed, and with B3LYP-D4's vibrations. Any CCSD(T) is Psi4 1.11's DLPNO, with MP2's correction to the basis limit and ωB97M-V's solvation. The separate reactants are the cluster alone, and the etchant with its waters, each at 1 mol/L but for water, which is pure.", "Against eight measured equilibria, ωB97M-V's net reactions are 28 kJ/mol (109%) too favourable for the four in which HF replaces a borate's OH, and 6 (47%) off on average for the rest.", {"for": ["HF"], "about": "Against the NBS tables (Wagman et al., J. Phys. Chem. Ref. Data 11, Suppl. 2, 1982), ωB97M-V in SMD hydrates a lone HF 14 kJ/mol (43%) too weakly, and a water 4 kJ/mol (16%) too strongly, which by itself makes the side with HF too high."}], "members": [{"member": "water", "ωB97M-V": -91.5, "PBE0-D3(BJ)": -85.8, "r²SCAN-D4": -95.0, "LC-ωPBE-D3(BJ)": -87.1, "CCSD(T)": -94.3, "ωB97M-V in C-PCM": -98.5}, {"member": "HF", "ωB97M-V": -103.2, "PBE0-D3(BJ)": -96.5, "r²SCAN-D4": -109.7, "LC-ωPBE-D3(BJ)": -96.7, "CCSD(T)": -108.6, "ωB97M-V in C-PCM": -107.8}], "agreement": {"margin": 4.0, "all methods": {"on_each_member's_sign": {"agree": 2, "disagree": 0}, "on_each_pair's_order": {"agree": 1, "disagree": 0}}, "PBE0-D3(BJ) against ωB97M-V": {"on_each_member's_sign": {"agree": 2, "disagree": 0}, "on_each_pair's_order": {"agree": 1, "disagree": 0}, "mean_difference": 6.2, "mean_absolute_difference_as_percent_of_the_mean_size": 6.4, "mean_absolute_difference_in_changes_between_members_as_percent_of_their_mean_size": 8.5}, "r²SCAN-D4 against ωB97M-V": {"on_each_member's_sign": {"agree": 2, "disagree": 0}, "on_each_pair's_order": {"agree": 1, "disagree": 0}, "mean_difference": -5.0, "mean_absolute_difference_as_percent_of_the_mean_size": 5.1, "mean_absolute_difference_in_changes_between_members_as_percent_of_their_mean_size": 25.6}, "LC-ωPBE-D3(BJ) against ωB97M-V": {"on_each_member's_sign": {"agree": 2, "disagree": 0}, "on_each_pair's_order": {"agree": 1, "disagree": 0}, "mean_difference": 5.45, "mean_absolute_difference_as_percent_of_the_mean_size": 5.6, "mean_absolute_difference_in_changes_between_members_as_percent_of_their_mean_size": 17.9}, "CCSD(T) against ωB97M-V": {"on_each_member's_sign": {"agree": 2, "disagree": 0}, "on_each_pair's_order": {"agree": 1, "disagree": 0}, "mean_difference": -4.1, "mean_absolute_difference_as_percent_of_the_mean_size": 4.2, "mean_absolute_difference_in_changes_between_members_as_percent_of_their_mean_size": 22.2}, "ωB97M-V in C-PCM against ωB97M-V": {"on_each_member's_sign": {"agree": 2, "disagree": 0}, "on_each_pair's_order": {"agree": 1, "disagree": 0}, "mean_difference": -5.8, "mean_absolute_difference_as_percent_of_the_mean_size": 6.0, "mean_absolute_difference_in_changes_between_members_as_percent_of_their_mean_size": 20.5}}}]}